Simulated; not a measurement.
{"material": "amorphous Ge₂₃Sb₂₂In₆Se₄₉", "nominal_atomic_percent": {"Ge": 23.0, "In": 6.0, "Sb": 22.0, "Se": 49.0}, "how_its_cells_were_made": "A learned potential (a NEP) cooled 6 melts of about 100 atoms (starting temperature 1200 K) at 0.7 K/ps, under 0.3 GPa, and another, PET-MAD, annealed them. VASP, in r²SCAN+rVV10 without spin, then relaxed each glass's atoms and volume at 0 K. The melts were cooled under a load, which was chosen to bring six trial glasses near their measured densities. So fast a quench leaves more disorder than a real glass has, and the composition may really crystallise or unmix.", "cell": "Number 3 of 6. One cell's values scatter about the glass's.", "atoms_in_the_cell": {"Ge": 23, "In": 6, "Sb": 22, "Se": 49}, "structure": {"method": "A learned potential's quench, last relaxed in r²SCAN+rVV10 by our DFT code.", "cubic_cell_side_angstrom": 14.195, "positions_angstrom": {"Ge": [[7.86, 7.69, 4.2], [9.63, 1.77, 11.3], [2.51, 8.33, 6.78], [7.81, 2.92, 12.58], [1.43, 3.04, 13.8], [7.71, 6.11, 8.1], [4.41, 10.32, 3.9], [7.78, 1.55, 0.48], [1.18, 13.66, 13.81], [9.87, 13.96, 3.7], [5.15, 8.1, 6.46], [13.45, 5.7, 5.9], [9.22, 0.99, 8.98], [2.34, 4.48, 7.28], [5.98, 11.42, 5.45], [10.61, 10.92, 13.94], [1.95, 7.09, 0.16], [11.08, 6.36, 9.7], [11.04, 6.45, 6.19], [2.91, 13.12, 5.13], [8.01, 13.13, 11.24], [5.52, 13.25, 2.32], [4.32, 8.86, 12.18]], "In": [[10.63, 10.37, 3.57], [13.81, 11.58, 2.09], [12.44, 8.3, 12.62], [12.58, 12.63, 5.88], [1.15, 12.25, 8.34], [13.5, 9.09, 8.44]], "Sb": [[9.6, 9.97, 10.38], [11.08, 2.46, 5.73], [7.58, 9.53, 6.44], [3.39, 4.44, 4.77], [6.63, 6.06, 13.04], [7.94, 5.75, 1.37], [0.7, 5.79, 3.65], [5.84, 0.51, 11.05], [1.16, 11.16, 12.67], [8.71, 8.41, 0.47], [9.84, 4.43, 13.82], [7.45, 3.33, 4.24], [4.64, 4.82, 10.1], [3.61, 0.79, 3.2], [10.33, 2.06, 1.24], [6.93, 10.17, 9.29], [4.33, 12.3, 10.11], [12.64, 5.36, 1.58], [5.09, 3.66, 12.82], [6.66, 1.69, 8.41], [13.57, 2.7, 1.32], [13.69, 1.64, 10.79]], "Se": [[6.87, 13.51, 0.39], [2.42, 6.5, 8.5], [8.79, 12.77, 8.99], [2.09, 13.62, 10.31], [4.55, 11.16, 1.7], [0.9, 13.78, 1.99], [2.92, 1.09, 13.56], [1.0, 13.95, 6.35], [12.54, 10.93, 12.27], [14.13, 3.96, 7.4], [13.83, 6.21, 13.6], [13.38, 7.26, 10.29], [6.26, 2.64, 2.01], [7.2, 4.04, 9.58], [13.19, 10.52, 4.36], [11.59, 3.13, 11.42], [11.37, 1.0, 7.97], [7.71, 10.91, 12.07], [5.54, 8.15, 10.22], [13.3, 0.4, 13.03], [9.41, 4.81, 6.75], [0.99, 3.61, 11.52], [1.2, 3.27, 3.59], [9.92, 13.88, 12.48], [12.28, 0.59, 4.25], [2.24, 10.85, 4.72], [11.32, 12.35, 1.63], [14.07, 7.99, 6.15], [4.83, 8.02, 3.94], [2.27, 7.76, 11.93], [4.18, 11.25, 12.58], [12.75, 11.66, 8.4], [9.87, 7.66, 11.61], [11.3, 8.68, 0.93], [10.01, 3.68, 3.25], [4.64, 12.87, 6.85], [8.68, 1.32, 5.54], [10.74, 8.14, 7.89], [2.0, 9.82, 8.78], [3.02, 4.72, 0.25], [9.96, 12.16, 5.47], [5.84, 5.77, 6.58], [0.99, 9.89, 0.72], [3.47, 2.91, 8.81], [5.26, 8.02, 0.01], [4.72, 2.11, 5.22], [8.13, 9.74, 2.69], [7.14, 12.92, 4.03], [10.49, 7.55, 4.15]]}}, "density": {"method": "The volume that VASP's r²SCAN+rVV10 gave after the learned potential's quench.", "known_error": "It was about 4% under the measured density in 32 chalcogenide glasses and films.", "g_per_cm3": 5.17}, "thermal_conductivity": {"method": "Calculated by the harmonic theory of Allen and Feldman, in r²SCAN+rVV10 without spin, by our plane-wave PAW DFT code. That relaxed the cell's atoms again at its volume, to 0.003 eV/Å, and found its force constants by perturbation theory, at 300 eV and Γ. They were interpolated to 4×4×4 wavevectors. The long-ranged forces of the Born charges are left out in this cell, where the filled and empty levels at that k-point, which may be a defect's, lie within 0.5 eV, and the levels there are smeared by 0.05 eV. A mode's diffusivity sums its couplings to the others by the heat flux, and we gave that sum's delta function a Gaussian's standard deviation of 0.38 meV, which is four spacings of the lower half of the modes. The modes have Bose–Einstein statistics, and the structure is frozen at every temperature. Anharmonicity, the long free paths of sound waves, any electrons' heat and a film's interfaces are left out.", "known_error": "It usually reads low, and it failed its check on changes. For about 35 chalcogenide glasses and films at room temperature, it gave a median of about 0.75 of the measured value, and 0.6 to 1.15 for eight in ten. Most bulk selenides read about 0.7, as did Ge₂Sb₂Te₅, the best-measured film, while one laboratory's films and two Te-rich glasses mostly read high. It followed the changes among bulk Ge–Ga–Se glasses, but among like tellurides it did worse than assuming none. Other temperatures are unchecked, and many such glasses soften or crystallise below 600 K.", "at_300_k_w_per_m_k": 0.169, "along_x_y_and_z_at_300_k_w_per_m_k": [0.184, 0.164, 0.158], "by_temperature_w_per_m_k": {"100 K": 0.153, "150 K": 0.162, "200 K": 0.166, "250 K": 0.168, "300 K": 0.169, "400 K": 0.17, "500 K": 0.17, "600 K": 0.171}}, "run_times": ["r²SCAN+rVV10 relaxation, perturbation theory and Allen–Feldman sums in our DFT code (100 atoms): 900 s on 16 vCPUs (AMD EPYC)."]}